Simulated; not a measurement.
{"formula": "Rb2Tl2PdO6", "space_group": "C2/m", "property": "lattice thermal conductivity", "of": {"temperature_K": 600}, "method": {"name": "the phonons' Boltzmann equation with three-phonon, four-phonon and isotope scattering, and wave-like tunnelling between branches, on forces from r²SCAN", "program": "The DFT code, phono3py 4.13 and FourPhonon 1.3, with our own scripts for the force constants", "known_error": "In our test of r²SCAN near 300 K on 7 crystals with such strongly damped phonons, it was typically a factor of 1.4 from the measured value, and mostly too low."}, "notes": ["The crystal is taken as perfectly ordered, and any mixing of its elements on one kind of site, as in a solid solution, would usually lower the conductivity, and greatly if their masses differ widely.", "The conductivity is a mean over directions, for the perfect lattice as it is at 0 K, whether or not that survives to this temperature.", "The force constants were fitted to the forces in 128 randomly displaced supercells, with Born charges found by perturbation theory with r²SCAN.", "The strongest bonds set the cubic forces' share, which says little of a loosely held atom.", "The carriers' medians are weighted by the heat that each mode carries, and that of the free path needn't be the product of the other two. These medians follow whichever modes still carry the heat, so more scattering can raise them.", "Branches are counted from the lowest at each wavevector.", "The phonons' mesh has 810 wavevectors, and a listed mode's share of the heat is that of all its equivalent wavevectors together. The modes nearest Γ also stand for the longer waves that the mesh misses, so their shares, and those of the lowest frequencies, depend on the mesh. The four-phonon rates are sampled at random, so the lifetime and share of a mode that is scattered mostly that way can be far off.", "Tunnelling between branches is in the conductivity, and is left out of the shares of the heat and of the medians.", "Wavevectors q are in the reciprocal axes of the conventional cell.", "The vibrations are calculated without spin–orbit coupling, which can shift them with such heavy atoms.", "The remaining notes are on the crystal's structure and ground state.", "In our tests on compounds of Rh, Ir, Pd, Pt or Au with oxygen or a halogen, the gap in r²SCAN was typically 30 to 50% narrower than HSE06's, which may itself be too wide."], "caution": "Some of these results are doubtful; see the notes after them.", "values": {"conductivity_W_per_m_K": 1.4, "conductivity_by_axis_W_per_m_K": {"a": 1.8, "b": 1.6, "c": 1.0}, "principal_conductivities_W_per_m_K": [0.93, 1.6, 1.8], "isotopically_pure_conductivity_W_per_m_K": 1.4, "conductivity_in_100_nm_grains_W_per_m_K": 1.2, "conductivity_by_axis_within_one_100_nm_grain_W_per_m_K": {"a": 1.5, "b": 1.4, "c": 0.85}, "frequency_below_which_heat_is_carried_in_100_nm_grains_cm-1": {"50%": 52, "90%": 225}, "percent_of_heat_by_the_lowest_three_branches_in_100_nm_grains": 55, "lattice_thermal_diffusivity_mm2_per_s": 0.62, "isochoric_heat_capacity_MJ_per_m3_K": 2.34, "heat_carriers": {"median_free_path_nm": 10, "median_speed_km_per_s": 2.2, "median_lifetime_ps": 4.4, "percent_of_heat_capacity_that_carries_half_the_heat": 0.83}, "frequency_below_which_heat_is_carried_cm-1": {"50%": 43, "90%": 148}, "percent_of_heat_by_frequency_cm-1": {"0 to 50": 58, "50 to 100": 23, "100 to 150": 9, "150 to 200": 1, "200 to 250": 2, "250 to 300": 1, "300 to 350": 0, "350 to 400": 0, "400 to 450": 1, "over 450": 5}, "percent_of_heat_by_branch": {"1": 16, "2": 24, "3": 23, "4": 5, "5": 4, "6": 7, "7 to 33": 21}, "modes_that_carry_the_most_heat": [{"branch": 3, "at": "q = (1/9, 0, 0)", "equivalent_wavevectors": 2, "frequency_cm-1": 30, "speed_km_per_s": 4.5, "lifetime_ps": 21, "percent_of_heat": 3.6}, {"branch": 3, "at": "q = (0, 1/5, 0)", "equivalent_wavevectors": 2, "frequency_cm-1": 32, "speed_km_per_s": 4.4, "lifetime_ps": 17, "percent_of_heat": 3.0}, {"branch": 3, "at": "q = (1/9, 0, −1/9)", "equivalent_wavevectors": 2, "frequency_cm-1": 33, "speed_km_per_s": 4.5, "lifetime_ps": 13, "percent_of_heat": 2.2}, {"branch": 3, "at": "q = (1/9, 1/5, 0)", "equivalent_wavevectors": 4, "frequency_cm-1": 43, "speed_km_per_s": 4.0, "lifetime_ps": 8.2, "percent_of_heat": 2.0}, {"branch": 3, "at": "q = (0, 1/5, 1/9)", "equivalent_wavevectors": 4, "frequency_cm-1": 34, "speed_km_per_s": 4.0, "lifetime_ps": 8.4, "percent_of_heat": 1.9}, {"branch": 3, "at": "q = (0, 0, 1/9)", "equivalent_wavevectors": 2, "frequency_cm-1": 22, "speed_km_per_s": 3.7, "lifetime_ps": 20, "percent_of_heat": 1.9}, {"branch": 3, "at": "q = (1/9, 1/5, −1/9)", "equivalent_wavevectors": 4, "frequency_cm-1": 43, "speed_km_per_s": 3.9, "lifetime_ps": 8.5, "percent_of_heat": 1.9}, {"branch": 1, "at": "q = (0, 1/5, 1/9)", "equivalent_wavevectors": 4, "frequency_cm-1": 19, "speed_km_per_s": 2.2, "lifetime_ps": 24, "percent_of_heat": 1.8}], "heat_capacity_weighted_anharmonic_linewidth_percent_of_frequency": 5.2, "cubic_forces_at_classical_thermal_displacements_percent_of_harmonic": 24, "four_phonon_percent_of_heat_carrying_phonons_scattering": 17, "tunnelling_percent_of_conductivity": 17}, "structure": {"cell": {"a": 5.802, "b": 9.887, "c": 6.755, "beta": 106.86}, "sites": [["Rb", "4g", 0, 0.1696, 0], ["Tl", "4h", 0, 0.3348, 0.5], ["Pd", "2c", 0, 0, 0.5], ["O", "4i", 0.2365, 0, 0.3324], ["O", "8j", 0.2047, 0.149, 0.669]], "relaxed_in": "r²SCAN", "starting_structure": "a guess, made by putting other elements into another crystal's structure, and relaxing or resizing it with learned potentials"}, "ground_state": {"method": "r²SCAN", "program": "dft", "energy_above_hull_meV_per_atom": 0, "magnetic_order": "none"}, "notes_on_the_results": {"notes": ["The direction of the lowest principal value lies 4° from the normal to a and b.", "The conductivity would be 20% higher without four-phonon scattering, and unchanged in the relaxation-time approximation.", "Our own correction for the longest sound waves, which phono3py's mesh samples poorly, gives 11% of the conductivity.", "The grains' walls are taken to scatter every phonon. The conductivity in grains includes 0.24 W/(m K) of tunnelling, which was calculated again with the walls' scattering added to the modes' widths. The values by axis within one grain include tunnelling.", "Tunnelling isn't calculated again for the mean values without four-phonon scattering and with one isotope of each element, but is held at 0.24 W/(m K).", "By the fitted force constants, the lowest optical mode at Γ is 62 cm⁻¹, moving the atoms mostly along b, with 77% of its kinetic energy on Rb and 19% on Tl; and the lowest mode of the waves that double the cell, at q = (0, 0, 1/2), is 30 cm⁻¹, moving the atoms mostly along b, with 69% of its kinetic energy on Tl, 16% on Pd and 14% on O. Under 40 cm⁻¹ the fit can be off by tens of cm⁻¹, and can hide a weak instability. A mode can be low because its atoms are heavy, so these shares needn't show which atom is held most loosely.", "At 600 K its phonons are strongly damped. Heat then also shifts their frequencies, which is left out, and can change the value by a third or more.", "A separate calculation of its harmonic spectrum, by frozen waves, found no imaginary mode at its own wavevectors."]}, "run_times": {"this_property": ["Drawing of randomly displaced supercells: 2 s on 4 vCPUs (Intel Xeon).", "r²SCAN single point, 102 runs: from 4 s (44 atoms, 9 k-points) to 43 s (55 atoms, 12 k-points) on 16 vCPUs, summing to 24 min.", "r²SCAN single point, 30 runs: from 14 s (33 atoms, 9 k-points) to 64 s (44 atoms, 2×2×2 k-mesh) on 4 vCPUs (Intel Xeon), summing to 14 min.", "r²SCAN DFPT permittivity and Born charges with their ground state (11 atoms, 100 k-points, further k-points of its own for the field's response): 13 s on 16 vCPUs (AMD EPYC).", "phono3py and FourPhonon, phonon Boltzmann transport with three-phonon scattering and randomly sampled four-phonon processes, after a fit of force constants to given forces (11 atoms, 810 three-phonon q-points): 6.2 min on 16 vCPUs (AMD EPYC).", "Together these used 9.1 vCPU-hours."]}}